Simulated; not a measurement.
{"formula": "Ba5Ta2O9Cl2", "space_group": "P6_3/mmc", "property": "spin–orbit splittings at the band edges", "method": {"name": "r²SCAN with spin–orbit coupling", "program": "dft", "known_error": "In our tests on 11 semiconductors with no atom heavier than tellurium, r²SCAN's split-off energies were typically 5% under the measured ones (in Carrier and Wei, arXiv:cond-mat/0403409), while its gaps are usually too narrow, and its spin splittings have had only one test against measurement (Sakano et al., arXiv:1205.3005)."}, "notes": ["The bands, and so the gap, were made self-consistent with spin–orbit coupling, with no atom moved.", "The crystal has an inversion, which with time reversal keeps every level twofold, so no band's spins are split.", "The remaining notes are on the crystal's structure and ground state.", "In a wide-gap oxide of Ti, V, Nb, Ta, Mo or W, the gap in r²SCAN is typically 0 to 15% below the measured edge of absorption, by our tests."], "values": {"r²SCAN_gap_without_the_coupling_eV": 4.15, "r²SCAN_gap_with_the_coupling_eV": 4.15, "valence_top_at": "Γ", "conduction_bottom_at": "Γ", "valence_spin_splitting_meV": 0, "valence_spin_splitting_coefficient_α_eV_Å": 0, "conduction_spin_splitting_meV": 0, "conduction_spin_splitting_coefficient_α_eV_Å": 0}, "structure": {"cell": {"a": 5.966, "c": 24.959}, "sites": [["Ba", "2c", "1/3", "2/3", 0.25], ["Ba", "4f", "1/3", "2/3", 0.0822], ["Ba", "4f", "1/3", "2/3", 0.6725], ["Ta", "4e", 0, 0, 0.1898], ["O", "6h", 0.852, 0.704, 0.25], ["O", "12k", 0.1628, 0.3256, 0.1557], ["Cl", "4f", "1/3", "2/3", 0.5473]], "relaxed_in": "r²SCAN", "starting_structure": "a measured one from the Crystallography Open Database"}, "ground_state": {"method": "r²SCAN", "program": "dft", "energy_above_hull_meV_per_atom": 0, "magnetic_order": "none"}, "notes_on_the_results": {"notes": ["Without the coupling, neither edge is a threefold level that lies clear of the other bands, so no split-off energy is given."]}, "run_times": {"this_property": ["r²SCAN+SOC single point with band energies (36 atoms, 16 k-points, with a search for the band edges over many further k-points): 39 s on 16 vCPUs (AMD EPYC)."]}}